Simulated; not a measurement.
{"formula": "YPtSb", "space_group": "F-43m", "property": "point defect", "of": {"defect": "Te on Sb's site"}, "method": {"name": "DD-RSH-CAM supercell at one k-point, with the atoms held where r²SCAN left them after a search in PBEsol, and corrected for its size", "program": "VASP 6.6.1, with our DFT code for the band gap and the permittivities, and pydefect 0.10.1 for the correction", "known_error": "Seventeen donors' levels were 0.19 eV from measured ones on average, but the six deeper than 0.1 eV were 0.4 off and the worst 1.7."}, "notes": ["Charges from +1 to −1 were calculated, in a supercell of 48 atoms whose images lie 11.4 Å apart. There, at one mean-value k-point, away from Γ, VASP relaxed eight defect structures with PBEsol, and then, with r²SCAN, the best at each charge that the defect held. A relaxation stops, often at its first step in the second functional, once it is predicted to gain under 4 meV more in the first or 8 meV in the second, and that gain is counted. One that runs out of steps may have up to 50 meV left. The size correction (after Kumagai and Oba) uses a static permittivity of 19.3. Across a direct gap of only 0.46 eV that permittivity may be too large, and so the correction too small.", "Only the nearest neighbours are listed, so longer bonds may be left out.", "A shallow level's depth isn't the hybrid's own, since the model takes its mass and permittivity from the study in r²SCAN.", "The remaining notes are on the crystal's structure and ground state.", "The ground state's two gaps alone don't show whether spin–orbit coupling has inverted the bands.", "With spin–orbit coupling a gap in r²SCAN is usually too narrow, unless the bands are inverted, so it needn't be nearer the real one than the gap without."], "caution": "Some of these results are doubtful; see the notes after them.", "structure": {"cell": {"a": 6.585}, "sites": [["Y", "4a", 0, 0, 0], ["Pt", "4c", 0.25, 0.25, 0.25], ["Sb", "4b", 0.5, 0.5, 0.5]], "relaxed_in": "r²SCAN", "starting_structure": "a measured one from the Crystallography Open Database"}, "values": {"host_band_gap_eV": 0.66, "stable_charges": [1, 0], "further_charges_may_be_stable": true, "transition_levels": [{"charges": "+1/0", "above_valence_band_eV": 0.66, "below_conduction_band_eV": 0.0, "kind": "shallow donor"}]}, "ground_state": {"method": "r²SCAN", "program": "our DFT code", "energy_above_hull_meV_per_atom": 0, "magnetic_order": "none"}, "notes_on_the_results": {"notes": ["VASP then ran DD-RSH-CAM on two of the defect's structures and on the perfect cell, with the atoms held. Those are the states that were stable in r²SCAN or might become so, and the hybrid hasn't tested any other charge. The valence-band top is the perfect cell's highest level, moved by r²SCAN's step from its k-point to the true top, and the gap of 0.7 eV is DD-RSH-CAM's by our DFT code. These values leave out spin–orbit coupling, which narrows the ground state's gap by 0.21 eV. DD-RSH-CAM's share of exact exchange falls from 100% at short range to 6% at long range, which is the inverse of the crystal's electronic permittivity, and is half way between at 0.4 Å. Where a band edge is made of d levels whose shell isn't full, DD-RSH-CAM's gap can be far too wide: by 1 to 3 eV in the monoxides from MnO to NiO (Liu et al., 2020, J. Phys.: Condens. Matter 32, 015502). In our tests it is 0.7 eV too wide in TiO₂, whose shell is empty, and in LiCoO₂, whose cobalt has no moment, it is 6.5 eV where HSE06 gives 4.2.", "As the Fermi level rises through the gap, the defect's charge goes from +1 to 0. (+1/0) is shallow: no deeper state of its electron was found, and a hydrogen-like model with a calculated band mass of 0.099 free-electron masses binds it by under 0.01 eV. No negative state was found to be stable in the gap.", "Counting from the valence-band top, the study from r²SCAN's energies, in HSE06's gap of 0.8 eV, has (+1/0) shallow, under 0.01 eV from the conduction-band bottom by a hydrogen-like model.", "At a charge of +1, it has 4 Pt at 2.90 Å and 6 Y at 3.31 Å, where Sb had 4 Pt at 2.85 Å and 6 Y at 3.29 Å.", "In DD-RSH-CAM some of the charge is in a band at a charge of 0, so that state is left out.", "This method can miss carriers that trap themselves on low-spin Co in its oxides, so it may miss one on Pt here, and a shallow level may in truth be deep. At a charge of −1 the extra electrons spread widely from each of the search's usual starting structures that settled in PBEsol, whose conduction band lies too low. So four distorted starting structures were relaxed again at a k-point where that band lies 0.43 eV higher. None gave a settled structure with those electrons localised in the gap. A DX centre isn't ruled out.", "These further numbers aren't settled. A state at a charge of 0 isn't counted, since some of the charge is in a band. If it is counted, then by DD-RSH-CAM's own states, at +1 and 0, (+1/0) lies 0.16 eV below the conduction-band bottom. The energy of so spread an electron depends on the cell. At its one k-point, the perfect crystal's lowest empty level lies 0.09 eV above the conduction-band bottom, and the electron gains up to 0.10 eV by exchange with itself.", "The remaining notes are on the crystal's structure and ground state.", "Without spin–orbit coupling, a narrow gap in r²SCAN of a compound of Sb, Te, Hg or Tl can be too wide as well as too narrow."]}, "run_times": {"this_property": ["Our DFT code, r²SCAN DFPT permittivity and Born charges with their ground state (3 atoms, 8×8×8 k-mesh, further k-points of its own for the field's response): 21 s on 4 vCPUs (Intel Xeon).", "Our DFT code, RPA@r²SCAN dielectric matrix at one q-point with its ground state (3 atoms, 2×2×2 k-mesh, 641 empty bands, 150 eV screening cutoff): 8 s on 4 vCPUs (Intel Xeon).", "Our DFT code, DD-RSH-CAM single point (3 atoms, 6×6×6 k-mesh): 12 s on 16 vCPUs (AMD EPYC).", "Our DFT code, r²SCAN single point (3 atoms, 5×5×5 k-mesh): 6 s on 4 vCPUs (AMD EPYC).", "Our DFT code, HSE06 single point (3 atoms, 6×6×6 k-mesh): 9 s on 16 vCPUs (AMD EPYC).", "Our DFT code, r²SCAN single point with band energies (3 atoms, 7×7×7 k-mesh, bands at 4 k-points): 5 s on 4 vCPUs (AMD EPYC).", "Our DFT code, r²SCAN DFPT Γ-point phonons, permittivity and Born charges with their ground state (3 atoms, 8×8×8 k-mesh, further k-points of its own for the field's response): 38 s on 4 vCPUs (AMD EPYC).", "pydefect, finite-size charge corrections, 8 runs: 2 to 3 s each on 4 vCPUs, summing to 17 s.", "Its runs, timed or not, include those on the perfect crystal, and the semilocal search for the defect's structures."]}}